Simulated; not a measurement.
{"formula": "U2H2IBr3", "space_group": "P3m1", "property": "Bader charges", "method": {"name": "r²SCAN+rVV10, with Bader's analysis of the density", "program": "our DFT code", "known_error": "In our tests on over 100 crystals, our DFT code's and VASP's mean charges of an element differed by 0.01 e in the median, and by about 0.3 e at most, in perchlorates, where our DFT code's match a calculation with all the electrons."}, "notes": ["Sites are numbered by element in the order of the structure's list, and are given only where an element's atoms differ by 0.05 e or more.", "A Bader charge is not an oxidation state: in a salt it's usually smaller, and in an alloy it also counts how the atoms share the space.", "Our own script averages the atoms' charges, and gives any maximum of the density on a bond between two like atoms of a non-metal or metalloid to those atoms.", "The values leave out spin–orbit coupling.", "The remaining notes are on the crystal's structure and ground state.", "A partly filled 5f shell has several states in r²SCAN, and a calculation can end in one that is up to 0.1 eV per atom above the lowest, with another gap and another ranking of the magnetic orders.", "The ground state's moments on uranium are the spins alone, without the orbital moments that spin–orbit coupling brings. The real moments on uranium, and their order, may be quite different, or they may vanish.", "r²SCAN puts the filled 5f levels of uranium too high and the empty ones too low, so the real gap may be much wider than r²SCAN's, as it was by 1.5 to 2 eV in our tests of three dioxides. Spin–orbit coupling, which is left out, splits the 5f bands of uranium, and may change the band gap markedly.", "r²SCAN+rVV10 can choose the wrong magnetic order, or give one to a crystal that really has none."], "caution": "The crystal's structure or ground state is in some doubt; see the notes after the results.", "structure": {"cell": {"a": 4.012, "c": 14.385}, "sites": [["U", "1a", 0, 0, 0], ["U", "1a", 0, 0, 0.4835], ["H", "1b", "1/3", "2/3", 0.4837], ["H", "1c", "2/3", "1/3", 0.9979], ["I", "1b", "1/3", "2/3", 0.8464], ["Br", "1b", "1/3", "2/3", 0.1346], ["Br", "1c", "2/3", "1/3", 0.3484], ["Br", "1c", "2/3", "1/3", 0.6189]], "relaxed_in": "r²SCAN+rVV10", "starting_structure": "a calculated one from the Open Quantum Materials Database"}, "values": {"mean_charges_e": {"U": 1.88, "H": -0.61, "I": -0.57, "Br": -0.66}, "charges_of_unlike_sites_e": {"U1": 1.84, "U2": 1.91}, "mean_basin_volumes_Å3": {"U": 20.7, "H": 7.6, "I": 40.7, "Br": 34.4}}, "ground_state": {"method": "r²SCAN+rVV10", "program": "our DFT code", "energy_above_hull_meV_per_atom": 0, "magnetic_order": "antiferromagnetic", "kind_of_order_is_decided_in_this_method": false}, "notes_on_the_results": {"notes": ["The remaining notes are on the crystal's structure and ground state.", "In its magnetic order, a distortion shifts atoms by up to 0.02 Å, which is averaged out in the structure that is given."]}, "run_times": {"this_property": ["Our DFT code, r²SCAN+rVV10 single point with Bader charges (16 atoms, 144 k-points, spin-polarised): 7.8 min on 16 vCPUs (Intel Xeon)."]}}